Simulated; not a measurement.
{"formula": "Eu(NH3)2Cl2", "space_group": "C2/m", "property": "band gap", "method": {"name": "HSE06, without phonons or spin–orbit coupling", "program": "our DFT code", "known_error": "In our tests on three rock-salt chalcogenides of divalent europium, HSE06's gap was 1 to 1.5 eV narrower than the measured one, and we have no test on its other compounds."}, "notes": ["With divalent europium this gap depends on the code: VASP's is usually about 0.3 eV narrower than our DFT code's.", "HSE06 with spin–orbit coupling isn't set up here for magnets.", "The remaining notes are on the crystal's structure and ground state.", "r²SCAN can make the volume of a compound of divalent Eu 5% too small.", "r²SCAN puts europium's filled 4f states too high, so the real gap may be much wider than r²SCAN's.", "r²SCAN+rVV10 can choose the wrong magnetic order, or give one to a crystal that really has none."], "caution": "The crystal's structure or ground state is in some doubt; see the notes after the results.", "values": {"band_gap_eV": 2.83, "gap_type": "direct", "valence_top_at": "Γ", "conduction_bottom_at": "Γ", "least_direct_gap_eV": 2.83, "band_gap_with_spin_orbit_eV": null}, "structure": {"cell": {"a": 12.987, "b": 4.271, "c": 5.964, "beta": 94.34}, "sites": [["Eu", "2a", 0, 0, 0], ["N", "4i", 0.1394, 0, 0.3446], ["H", "4i", 0.2119, 0, 0.2899], ["H", "8j", 0.135, 0.1886, 0.448], ["Cl", "4i", 0.3924, 0, 0.2002]], "relaxed_in": "r²SCAN+rVV10", "starting_structure": "a guess, made by putting other elements into another crystal's structure, and relaxing or resizing it with learned potentials"}, "ground_state": {"method": "r²SCAN+rVV10", "program": "our DFT code", "energy_above_hull_meV_per_atom": 0, "band_gap_eV": 0.64, "magnetic_order": "ferromagnetic", "kind_of_order_is_decided_in_this_method": false}, "notes_on_the_results": {"notes": ["Both edges belong to the majority spin.", "The remaining notes are on the crystal's structure and ground state.", "The crystal's relaxation began in space group P-1 with 11 atoms in the primitive cell, and ended within 0.03 Å of the higher symmetry of space group C2/m.", "The magnetic order is undecided, since the lowest states are too close to rank with confidence.", "The gap depends on the order: in r²SCAN+rVV10 and on the same k-points, another state, with opposed spins and no net moment, has a gap that is 0.07 eV wider."]}, "run_times": {"this_property": ["Our DFT code, HSE06 single point with band energies (11 atoms, 48 k-points, bands at 4 k-points, spin-polarised): 20 s on 16 vCPUs (Intel Xeon)."]}}